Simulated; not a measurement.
{"formula": "Sc6CuSb2", "space_group": "P-62m", "property": "electric field gradients and quadrupole couplings", "method": {"name": "r²SCAN", "program": "dft", "known_error": "In our tests on 74 crystals, none a known magnet or with a U, 83 quadrupole couplings lay typically 10% from the measured ones, but small ones can be far off, and in four salts with nearly degenerate d orbitals Fe's Mössbauer splittings were mostly 1.6 to 3 times too large."}, "notes": ["The gradients are for atoms at rest. Vzz is the tensor's principal value of largest size. A coupling is the size of eQVzz/h, for the isotope's tabulated quadrupole moment Q (Stone, IAEA, INDC(NDS)-0833, 2021). A site's number counts its element's sites in the structure's order.", "Spin–orbit coupling is left out, which can move the gradients at and beside Sb. In our tests it moved some heavy elements' by next to nothing, and Bi's in Bi₂Se₃ by over half.", "The gradients are those of the magnetic state, whose order, uneven filling of the orbitals or slight distortion can give a site a gradient or an asymmetry that the structure's symmetry forbids. Where it makes a site's atoms differ, the largest is given. An NQR line leaves out the hyperfine field of that order, which would split it.", "The remaining notes are on the crystal's structure and ground state.", "r²SCAN can give a metal moments that are too large, or that the real one lacks, and can choose the wrong order."], "caution": "Some of these results are doubtful; see the notes after them.", "structure": {"cell": {"a": 7.668, "c": 3.951}, "sites": [["Sc", "3f", 0.4022, 0, 0], ["Sc", "3g", 0.7616, 0, 0.5], ["Cu", "1a", 0, 0, 0], ["Sb", "2d", "1/3", "2/3", 0.5]], "relaxed_in": "r²SCAN", "starting_structure": "a calculated one from the Alexandria database"}, "values": {"sites": {"Sc1": {"Vzz_1e21_V_per_m2": -1.8, "asymmetry": 0.53, "isotope": "45Sc", "quadrupole_coupling_size_MHz": 9.57, "highest_NQR_line_MHz": 1.99}, "Sc2": {"Vzz_1e21_V_per_m2": 1.55, "asymmetry": 0.33, "isotope": "45Sc", "quadrupole_coupling_size_MHz": 8.23, "highest_NQR_line_MHz": 1.74}, "Cu": {"Vzz_1e21_V_per_m2": 2.11, "asymmetry": 0.0, "Vzz_axis": "along c", "isotope": "63Cu", "quadrupole_coupling_size_MHz": 11.2, "highest_NQR_line_MHz": 5.61}, "Sb": {"Vzz_1e21_V_per_m2": -0.6, "asymmetry": 0.0, "isotope": "121Sb", "quadrupole_coupling_size_MHz": 7.84, "highest_NQR_line_MHz": 2.35}}}, "ground_state": {"method": "r²SCAN", "program": "dft", "energy_above_hull_meV_per_atom": 22, "magnetic_order": "ferromagnetic"}, "notes_on_the_results": {"notes": ["By Löwdin's projections, Cu's d orbitals hold 9.63 electrons, and dxy + dx²−y² − (dxz + dyz)/2 − dz² is +0.04, with z along the axis of Vzz. These counts move charge from anions to cations, so they compare only between sites with like neighbours, and to about 0.03 electron. A positive imbalance makes Vzz more positive, but uneven p orbitals, which aren't counted, often outweigh it.", "At Sc1, Sc2 and Sb, a coarser mesh of k-points may change the gradient by up to a quarter, or by 0.04 × 10²¹ V/m² where it is small."]}, "run_times": {"this_property": ["r²SCAN single point with electric field gradients, 2 runs (9 atoms, spin-polarised): 68 s (1,296 k-points) and 1.7 min (2,541 k-points) on 16 vCPUs (AMD EPYC).", "r²SCAN single point (9 atoms, 624 k-points, spin-polarised): 3.1 min on 4 vCPUs (AMD EPYC).", "Together these used 57 vCPU-minutes."]}}